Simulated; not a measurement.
{"formula": "C7H3KN2O6", "space_group": "C2/c", "property": "effective masses", "method": {"name": "r²SCAN+rVV10 without spin–orbit coupling or phonons, as the bare bands' conductivity masses, averaged over each edge's carriers at 300 K", "program": "The DFT code and BoltzTraP2 26.3.1"}, "notes": ["A carrier's mass is the harmonic mean over directions.", "The distance to the next band is the least at one k-point, among the states within 0.1 eV of the edge.", "A density-of-states mass gives the effective density of states at 300 K, and can lie under the conductivity mass where a band isn't parabolic.", "Values are capped at 50 mₑ. A heavier mass is only rough, and the interpolation's noise can make it far too light.", "Coordinates of k are in the reciprocal axes of the conventional cell.", "The remaining notes are on the crystal's structure and ground state.", "The gap in r²SCAN+rVV10 is typically 20 to 30% too narrow, by our tests."], "caution": "Some of these results are doubtful; see the notes after them.", "values": {"electron_mass_mₑ": 4.3, "electron_masses_by_direction_mₑ": {"at 3° from the normal to the ab plane": 1.9, "at 3° from a": 5.8, "along b": "over 50"}, "electron_density_of_states_mass_mₑ": 6.0, "effective_density_of_conduction_states_at_300_K_per_cm3": 3.7e+20, "conduction_bottom_at": "zone-boundary point k = (0, 1, 0)", "distance_to_the_next_conduction_band_eV": 0.12, "hole_mass_mₑ": 44, "hole_masses_by_direction_mₑ": {"along c": 15, "along b": "over 50", "normal to the bc plane": "over 50"}, "hole_density_of_states_mass_mₑ": 21, "effective_density_of_valence_states_at_300_K_per_cm3": 2.3e+21, "valence_top_at": "zone-boundary point k = (0, 1, 0)", "distance_to_the_next_valence_band_eV": 0.0}, "structure": {"cell": {"a": 9.814, "b": 17.765, "c": 7.04, "beta": 135.28}, "sites": [["K", "4e", 0, 0.0441, 0.25], ["C", "4e", 0, 0.6258, 0.25], ["C", "4e", 0, 0.7844, 0.25], ["C", "4e", 0, 0.8698, 0.25], ["C", "8f", 0.0584, 0.2549, 0.969], ["C", "8f", 0.061, 0.333, 0.9666], ["O", "8f", 0.0264, 0.0984, 0.9332], ["O", "8f", 0.1292, 0.4427, 0.1962], ["O", "8f", 0.2082, 0.3371, 0.4066], ["N", "8f", 0.137, 0.3739, 0.2058], ["H", "4e", 0, 0.5649, 0.25], ["H", "8f", 0.1038, 0.2246, 0.1397]], "relaxed_in": "r²SCAN+rVV10", "starting_structure": "a measured one from the Crystallography Open Database"}, "ground_state": {"method": "r²SCAN+rVV10", "program": "dft", "energy_above_hull_meV_per_atom": 507, "magnetic_order": "none"}, "notes_on_the_results": {"notes": ["Electrons, whose edge lies at the zone-boundary point k = (0, 1, 0): 1.89 mₑ at 3° from the normal to the ab plane, 5.75 at 3° from a and 2000 along b, with a harmonic mean of 4.26. Their density-of-states mass, with all bands and valleys, is 6.00 mₑ. At the edge's own wavevector, the next band lies 0.25 eV higher. Among the states within 0.1 eV of the edge, that vertical distance falls to about 0.12 eV.", "Holes, whose edge lies at the zone-boundary point k = (0, 1, 0): 15.1 mₑ along c, 870 along b and 920 normal to the bc plane, with a harmonic mean of 43.8. Their density-of-states mass, with all bands and valleys, is 20.6 mₑ. At the edge's own wavevector, the next band lies 0.16 eV lower. Among the states within 0.1 eV of the edge, that vertical distance falls to zero.", "The remaining notes are on the crystal's structure and ground state.", "Its volume ends 7% smaller than in the measured structure from which it began."], "on_the_method": {"known_error": "We have no test on bands as narrow as its electrons' and holes', whose masses depend strongly on the functional, and whose real carriers often hop as small polarons."}}, "run_times": {"this_property": ["r²SCAN+rVV10 single point with band energies, 6 runs (38 atoms, 24 k-points): from 8 s (bands at 1 k-point) to 47 s (bands at 320 k-points) on 16 vCPUs (AMD EPYC), summing to 3.0 min.", "BoltzTraP2, band interpolation and Boltzmann transport (38 atoms, 8 bands, 409 irreducible k-points): 5 s on 4 vCPUs (Intel Xeon).", "Together these used 49 vCPU-minutes."]}}